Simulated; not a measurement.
{"formula": "TiTaMoCo", "space_group": "P4mm", "property": "altermagnetism and spin splitting", "method": {"name": "r²SCAN", "program": "dft", "known_error": "Its classing of a given order agreed with a second analysis for all 137 antiferromagnets in our tests, so it is as sure as the calculated order and structure."}, "notes": ["The values leave out spin–orbit coupling.", "The remaining notes are on the crystal's structure and ground state.", "r²SCAN puts the magnetic metals Cr, Fe and Co too low in energy beside many of their compounds, so one that has been made can seem unstable, most of all where that element is among its competing phases.", "r²SCAN can give a metal moments that are too large, or that the real one lacks, and can choose the wrong order."], "caution": "The crystal's structure or ground state is in some doubt; see the notes after the results.", "structure": {"cell": {"a": 3.143, "c": 6.118}, "sites": [["Ti", "1a", 0, 0, 0], ["Ta", "1a", 0, 0, 0.4925], ["Mo", "1b", 0.5, 0.5, 0.75], ["Co", "1b", 0.5, 0.5, 0.2471]], "relaxed_in": "r²SCAN", "starting_structure": "a calculated one from the Alexandria database"}, "values": {"is_altermagnet": false, "largest_spin_moment_within_a_sphere_μB": 1.32}, "ground_state": {"method": "r²SCAN", "program": "dft", "energy_above_hull_meV_per_atom": 112, "magnetic_order": "antiferromagnetic", "kind_of_order_is_decided_in_this_method": false}, "notes_on_the_results": {"notes": ["In the calculated order, spins are parallel out to 4.45 Å, and opposed in all of the Co–Co pairs at 6.12 Å and in none at 6.29 Å. The real crystal's pattern can be another.", "It isn't an altermagnet, since a translation takes one spin's atoms to the other's, which makes the two spins' bands the same at every k-point. None of the orders that were searched is one.", "The remaining notes are on the crystal's structure and ground state.", "The magnetic order is undecided, since the lowest states are too close to rank with confidence."]}}